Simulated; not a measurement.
{"step": "H in the O vacancy → the vacancy + H on a nearby anion, in a cell of charge +1", "site": "a vacancy of O", "place": "1.5 Å into the monoclinic HfO₂ from interface 1, monoclinic HfO₂(001) under amorphous SiO₂", "stack": "monoclinic HfO₂(001) on amorphous SiO₂", "series": ["the reactions of one O vacancy (at O129, a vacancy of O) in a stack of monoclinic HfO₂(001) on amorphous SiO₂, by the reagent", "the step H in the O vacancy → the vacancy + H on a nearby anion, in a cell of charge +1, at the O vacancy of monoclinic HfO₂ in a stack of monoclinic HfO₂(001) on amorphous SiO₂, by its depth at interface 1, monoclinic HfO₂(001) under amorphous SiO₂"], "model": "The clean cell has 267 atoms and is 11.5 × 11.6 Å in the plane. It repeats 13 Å of monoclinic HfO₂ and 14 Å of amorphous SiO₂, with no vacuum. The periodic stack has 13 Å of monoclinic HfO₂(001), at its own lattice, and 14 Å of amorphous SiO₂, with two abrupt interfaces and no hydrogen. The glass was melted and quenched between the crystal's faces, with springs to keep the crystal whole, on the learned potential NEP89, and then annealed on the learned potential PET-MAD, while a restraint kept the layers from polarising along the normal. This one was chosen from 8 that r²SCAN relaxed, by their energies, gaps, built-in fields and odd coordinations. r²SCAN aged it by keeping whichever of 377 local disturbances lowered it, and relaxed its atoms and its period. It is one model of many possible local structures.", "method": "Plane-wave PAW DFT in our DFT code, with waves that fade out about a cutoff of 510 eV and end at 561, the one k-point (¼, ¼, ¼) and 0.01 eV of Gaussian smearing. A model of springs sketched routes for this step, with its possible partners and the sides from which they meet. A learned potential followed those, and proposed 4 routes. The meta-GGA r²SCAN took a single point at each one's top, and relaxed the ends of the lowest 1, with all atoms free in a fixed lattice. It ran a climbing-image nudged elastic band of five inner images on 1 of them. The screened hybrid HSE06 then relaxed that route's ends and band again. The values in the double range-separated hybrid HISS are single points on HSE06's structures. A charge's periodic images are removed by this study's own solution of Komsa and Pasquarello's model for layered dielectrics. A band edge is the bulk's in the same functional, lined up by the potential in its layer. Every functional's start, top and end were solved with a search for lower electronic states. This is one step at one site of one model, and another mechanism can be lower. The energies have no vibrations, tunnelling or temperature.", "known_errors": "Against 10 measured activation energies of H₂'s reaction with dangling bonds and of the H's loss, with zero-point terms, HSE06 was 0.35 eV off on average (16% of their size). That missed our marks, but beat predicting no change between like cases. The others' mean misses were: HISS 0.36 eV (17%), r²SCAN 0.39 eV (18%). At the Si and Ge of a channel, its barriers counted from H₂ in the gas were on average 0.33 eV too low (21%), and its energies to free an H atom 0.48 eV too high (18%). Some of the measured barriers count from H₂ dissolved in the oxide, which could move that first error by 0.1 eV (6%) either way. Those are all in Si, SiGe, SiC or SiO₂, and no other material's, passivant's or step's energy was checked. In 162 cases drawn at random, a wider search from another seed found a top over 0.1 eV lower in r²SCAN for 11, by up to 1.05 eV (65% of its barrier). In 124 cases, VASP's r²SCAN barrier on the same structures differed by 0.01 eV on average (0.9%).", "conventions": "The reaction energy is the end's less the start's. Each is this route's own local minimum, with the reactants or the products side by side, and their lowest form can lie well under it. Atoms keep their numbers in the clean stack, but for added ones and the site's own H, which follow those, and z runs across the layers. Each near atom is given in one periodic image, so a bond may cross the cell's edge. An IAO charge is an atom's charge in our DFT code's intrinsic atomic orbitals. This thin cell's gap is wider than the bulk's, so it can hold a carrier on atoms that it would leave in a thick layer.", "bonds_in_HSE06": {"broken": ["Hf43–H268", "Hf47–H268"], "formed": ["O241–H268"]}, "barrier_eV": {"HSE06": 2.37, "HISS": 2.52, "r²SCAN": 2.42}, "reverse_barrier_eV": {"HSE06": 0.57, "HISS": 0.7, "r²SCAN": 0.46}, "reaction_energy_eV": {"HSE06": 1.79, "HISS": 1.82, "r²SCAN": 1.96}, "agreement_of_the_functionals": {"spread_of_the_barrier": "0.15 eV, or 6% of HSE06's barrier", "all_give_the_reaction_energy_one_sign": true}, "paths": {"HSE06": {"distance_along_it_angstrom": [0.0, 0.51, 1.04, 1.63, 2.31, 3.2, 3.94], "uncorrected_energy_eV": [0.0, 0.18, 0.97, 2.36, 2.24, 1.9, 1.77], "lengths_angstrom": {"Hf43–H268": [2.07, 2.03, 2.15, 2.53, 2.84, 3.4, 3.98], "Hf47–H268": [2.21, 2.17, 2.14, 2.12, 2.33, 2.51, 2.52], "O241–H268": [2.71, 2.43, 1.9, 1.18, 0.98, 0.96, 0.97]}}, "r²SCAN": {"distance_along_it_angstrom": [0.0, 0.82, 1.66, 2.21, 2.8, 3.42, 3.92], "uncorrected_energy_eV": [0.0, 0.55, 2.41, 2.39, 2.22, 1.97, 1.93], "lengths_angstrom": {"Hf43–H268": [2.07, 2.08, 2.56, 2.79, 3.1, 3.6, 3.95], "Hf47–H268": [2.2, 2.16, 2.14, 2.29, 2.45, 2.52, 2.53], "O241–H268": [2.71, 2.14, 1.13, 1.0, 0.97, 0.97, 0.97]}}}, "hydrogen's_vibrations_in_r²SCAN": {"moving_atoms_with_all_others_held": ["H268"], "harmonic_modes_per_cm": {"start": [666, 811, 1325], "top": ["459i", 667, 1582], "end": [560, 910, 3601]}, "zero_point_energy_to_add_eV": {"barrier": {"H": -0.034, "D": -0.024}, "reverse_barrier": {"H": -0.175, "D": -0.124}, "reaction_energy": {"H": 0.141, "D": 0.1}}}, "rates": {"about": "Estimates as (kT/h) exp(−barrier/kT), with any zero-point term above, and with no entropy or tunnelling. They are for atoms that already lie as at that end, so the supply of a reactant isn't in them. A barrier under 0.15 eV has none, nor has a path with no top between its ends, or an end that is held or that lies over a dip. The isotope ratio is from the harmonic partition functions of the modes above. An error of 0.1 eV is a factor of 18 at 125 °C, and of 6 at 400 °C.", "forward at 125 °C": {"log10_per_second": {"HSE06": -16.7, "HISS": -18.5, "r²SCAN": -17.3}, "spread_in_decades": 1.8, "rate_over_that_with_D_for_every_moving_H": 1.5}, "forward at 400 °C": {"log10_per_second": {"HSE06": -4.3, "HISS": -5.5, "r²SCAN": -4.7}, "spread_in_decades": 1.2, "rate_over_that_with_D_for_every_moving_H": 1.4}, "reverse at 125 °C": {"log10_per_second": {"HSE06": 7.9, "HISS": 6.3, "r²SCAN": 9.3}, "spread_in_decades": 3.0, "rate_over_that_with_D_for_every_moving_H": 4.8}, "reverse at 400 °C": {"log10_per_second": {"HSE06": 10.2, "HISS": 9.2, "r²SCAN": 11.0}, "spread_in_decades": 1.8, "rate_over_that_with_D_for_every_moving_H": 2.7}}, "electrons_in_HSE06": {"gap of monoclinic HfO₂, eV": 5.68, "start": {"iao_charges": {"H268": -0.37, "Hf43": 1.59, "Hf47": 1.6, "Hf37": 1.53, "O241": -0.7}, "localised orbitals over the valence edge of monoclinic HfO₂": [{"eV": 5.48, "spin": "both", "filling": 0.0, "largest_shares": {"Hf43": 0.34, "H268": 0.11, "Hf37": 0.07}}]}, "top": {"iao_charges": {"H268": 0.1, "Hf43": 1.42, "Hf47": 1.46, "Hf37": 1.44, "O241": -0.74}, "localised orbitals over the valence edge of monoclinic HfO₂": [{"eV": 2.61, "spin": "both", "filling": 1.0, "largest_shares": {"H268": 0.32, "Hf43": 0.15, "O241": 0.11, "Hf47": 0.1}}, {"eV": 5.34, "spin": "both", "filling": 0.0, "largest_shares": {"Hf43": 0.36, "Hf37": 0.09, "H268": 0.08}}]}, "end": {"iao_charges": {"H268": 0.41, "Hf43": 1.36, "Hf47": 1.43, "Hf37": 1.33, "O241": -0.74}, "localised orbitals over the valence edge of monoclinic HfO₂": [{"eV": 3.07, "spin": "both", "filling": 1.0, "largest_shares": {"Hf43": 0.28, "Hf47": 0.21, "Hf37": 0.16, "O105": 0.06}}, {"eV": 5.52, "spin": "both", "filling": 0.0, "largest_shares": {"Hf43": 0.23, "Hf47": 0.13, "Hf41": 0.05, "Hf37": 0.04}}]}}, "ends_in_HSE06": {"start": [{"atom": "H268", "bonds_angstrom": {"Hf43": 2.074, "Hf47": 2.211}, "bond_angles_degrees": [152.0]}, {"atom": "Hf43", "bonds_angstrom": {"O111": 2.042, "H268": 2.074, "O93": 2.08, "O133": 2.179, "O108": 2.181, "O253": 2.25, "O141": 2.291}}, {"atom": "Hf47", "bonds_angstrom": {"O241": 1.949, "O245": 2.003, "O138": 2.133, "H268": 2.211, "O117": 2.221, "O265": 2.324, "O105": 2.486}}, {"atom": "Hf37", "bonds_angstrom": {"O89": 2.02, "O72": 2.059, "O93": 2.064, "O105": 2.099, "O116": 2.202, "O67": 2.207}}, {"atom": "O241", "bonds_angstrom": {"Hf42": 1.944, "Hf47": 1.949}, "bond_angles_degrees": [153.1]}], "end": [{"atom": "H268", "bonds_angstrom": {"O241": 0.965}}, {"atom": "Hf43", "bonds_angstrom": {"O93": 2.069, "O111": 2.124, "O108": 2.196, "O133": 2.227, "O253": 2.269, "O141": 2.334}}, {"atom": "Hf47", "bonds_angstrom": {"O245": 2.036, "O241": 2.134, "O117": 2.159, "O138": 2.184, "O265": 2.231, "O105": 2.357}}, {"atom": "Hf37", "bonds_angstrom": {"O89": 2.013, "O93": 2.057, "O105": 2.132, "O72": 2.151, "O116": 2.236, "O67": 2.273}}, {"atom": "O241", "bonds_angstrom": {"H268": 0.965, "Hf42": 2.113, "Hf47": 2.134}, "bond_angles_degrees": [102.4, 111.0, 145.8]}]}, "near_atoms_in_HSE06_angstrom": {"start": {"H268": [0.06, -1.4, -0.12], "O241": [0.84, 1.13, 0.46], "Hf47": [1.94, -0.48, 0.6], "Hf43": [-2.0, -1.59, -0.13], "O108": [-2.15, 0.2, -1.37], "O141": [-2.6, 0.16, 1.22], "Hf42": [0.48, 2.92, -0.19], "O245": [1.53, -0.53, 2.57], "O92": [0.81, 2.06, -2.09], "O89": [0.09, -0.49, -3.07], "O117": [3.14, 0.41, -1.03], "O105": [2.24, -2.04, -1.31], "O114": [-1.45, 2.7, -1.27], "Hf37": [0.51, -2.37, -2.45], "O244": [-1.11, 2.98, 1.31], "O93": [-1.46, -2.58, -1.87], "O265": [2.74, -2.55, 1.3], "O253": [-1.59, -3.64, 0.71], "O122": [2.39, 3.4, -0.62], "O138": [3.91, -0.44, 1.41], "Si155": [1.66, 0.18, 3.99], "O116": [0.73, -4.21, -1.26], "O199": [0.2, 0.35, 4.63], "O197": [2.38, 1.63, 3.77], "Si166": [3.98, -1.94, 2.18], "Hf45": [5.03, 0.76, -0.08]}, "top, those over 0.1 Å from the start": {"H268": [0.0, 0.0, 0.0], "O241": [0.61, 0.96, 0.31]}, "end, those over 0.1 Å from the start": {"H268": [0.45, 1.15, 1.53], "O241": [0.82, 1.19, 0.64], "Hf47": [1.94, -0.62, 0.52], "Hf43": [-1.9, -1.57, -0.15], "Hf42": [0.43, 3.07, -0.26], "O92": [0.81, 1.99, -1.99], "Hf37": [0.49, -2.3, -2.35]}}, "run_times": ["r²SCAN relaxation in our DFT code (267 atoms): 128 s on 16 vCPUs (AMD EPYC).", "r²SCAN single point with a search for lower states in our DFT code, 4 runs (267 atoms): 174 to 966 s each on 32 vCPUs (AMD EPYC, AMD EPYC 9755).", "sketches of the reaction's routes from a model of springs: 4 s on 2 vCPUs (Intel Xeon).", "searches for saddles and their ends with a learned potential, and not DFT (267 atoms): 39 s on one shared H100.", "r²SCAN single point in our DFT code, 4 runs (267 atoms): 74 to 119 s each on 16 vCPUs (AMD EPYC, Intel Xeon).", "r²SCAN relaxation of a reaction's end in our DFT code, 2 runs (267 atoms): 128 to 133 s each on 16 vCPUs (AMD EPYC).", "r²SCAN elastic band in our DFT code (267 atoms): 575 s on 32 vCPUs (AMD EPYC).", "HSE06 relaxation in our DFT code (267 atoms): 445 s on 32 vCPUs (AMD EPYC).", "HSE06 single point with a search for lower states in our DFT code (267 atoms): 61 s on one H200.", "HSE06 relaxation of a reaction's end in our DFT code, 2 runs (267 atoms): 299 to 783 s each on 32 vCPUs (AMD EPYC, AMD EPYC 9755).", "HSE06 elastic band in our DFT code (267 atoms): 4,415 s on 60 vCPUs (AMD EPYC).", "HSE06 single point with a search for lower states in our DFT code, 3 runs (267 atoms): 1,479 to 9,036 s each on 32 vCPUs (AMD EPYC, Intel Xeon).", "HISS single point with a search for lower states in our DFT code, 3 runs (267 atoms): 2,079 to 4,015 s each on 32 vCPUs (AMD EPYC, Intel Xeon).", "HISS single point with a search for lower states in our DFT code (267 atoms): 89 s on one H200.", "r²SCAN displacements of hydrogen in our DFT code, 3 runs (267 atoms): 405 to 1,032 s each on 16 vCPUs (AMD EPYC 9755, Intel Xeon, Intel Xeon 6975P-C)."]}